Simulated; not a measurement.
{"material": "ZrO2 with Mg on 3.12% of the cation sites and compensating vacancies on 1.56% of the O sites, as a (001) film at -1% biaxial strain", "wanted": "its permittivity, stiffness and piezoelectric constants", "series": ["Fluorite oxides with 1 Mg on cation sites and 1 anion vacancy, in a cell of 32 formula units, as a (001) film at -1% strain: the host changes", "ZrO2 with 1 X on cation sites and 1 anion vacancy, in a cell of 32 formula units, as a (001) film at -1% strain: the element X changes", "ZrO2 with 1 Mg on cation sites and 1 anion vacancy, in a cell of 32 formula units, as a (001) film: the strain changes"], "method": "Plane-wave PAW DFT in our DFT code, at 0 K, in a neutral periodic cell of 32 formula units, Zr31MgO63, with a smooth cutoff centred at 570 eV (510 in HSE06). Structures were searched with the learned potential PET-MAD, and relaxed on the forces of r²SCAN+rVV10. The cations are in one fixed quasi-random arrangement. Vacancies and guest anions are on the lowest sites that a search of each stress-free phase found. The search for the tetragonal phase leans against forms in which Hf and Zr lose their eighth bond, so such a form can lie lower. The film is a bulk cell with no surfaces, whose plane is held at this strain from the same composition's stress-free polar phase (positive is tensile). It can stretch and shear out of that plane. The other phases are clamped to that plane, each in the lowest of the orientations that fit it best. One that wasn't found may last in an orientation that fits less well. Values in r²SCAN, PBEsol and LDA are each relaxed again in that functional, on its own lattice. Gaps are between the last filled and the first empty level on four k-points that include Γ, after a search for lower electronic states, and HSE06's are on the r²SCAN+rVV10 structures. Optical permittivities and Born charges are by perturbation theory, on k-points that our DFT code refines. The ions' harmonic response, the stiffness and the Berry phases are by finite differences on the k-point (¼, ¼, ¼).", "definitions": "Permittivities are relative and at fixed strain, stiffnesses are at fixed field, and piezoelectric constants are the proper ones. All are those of one domain, with no part from moving walls, hopping defects or a change of phase. Axes 1, 2 and 3 are x, y and z, which lie along or near each cell's a, b and c. In the polar phase a is the long axis, and c points along the polarisation as counted from the fluorite structure. The tetragonal phase has a cell like the fluorite's, and its fourfold axis is that of its largest shift, which is usually a. d33f is along the normal of the film, with the plane across it clamped. A mean is a third of the trace. Stiffnesses are the slopes of the stress in the strained state, and C13 is that of σ3. The effective polar frequency is that at which one vibration with all the Born charges' strength would give the ions' part of the permittivity. The shifts are means along axis 3, for a field or a strain along it, and linearity is tested only there. Coordinations are Hoppe's effective ones.", "known_errors": ["Mean errors of r²SCAN+rVV10 against measurements at room temperature, with marks that were set beforehand: monoclinic and polar fluorites' static permittivity, 17% on 4 values (mark 25%); bulk yttria-stabilised zirconia's static permittivity, 21% on 4 values (mark 20%) and 44% on 1 change with doping, which misses; doped tetragonal and cubic films' static permittivity, 41% on 6 values (mark 25%), which misses; yttria-stabilised zirconia's optical permittivity, 9% on 1 value (mark 10%).", "For HfO2 and its alloys alone, the sizes were off by these amounts: static permittivity −31 to +145% (8 values).", "For ZrO2 and its alloys alone, the sizes were off by these amounts: static permittivity −11 to +27% (6 values); optical permittivity +9% (1 value).", "Laboratories differ by up to about half on these permittivities. Stiffnesses, piezoelectric constants, strained films and uncompensated vacancies weren't checked against measurements.", "Against denser k-meshes, in one or two doped cells, the semilocal permittivities, stiffnesses and e33 moved by 0.2% at most, and the shears' e by under 2%, but the one k-point splits tetragonal HfO2's two equal principal values by up to 6%.", "In 16 polar cells VASP, along our DFT code's patterns of shifts, differed on average by 2.9% in the ions' part of ε33, 3.7% in e33 and 0.6% in C33.", "In 3 doped hafnias, the standard deviation between two or three quasi-random arrangements was 0 to 2% in the monoclinic phase's mean static permittivity, 1 to 5% in the polar one's, 18 to 39% in the tetragonal one's and 7 to 43% in e33.", "In 5 doped zirconias, the standard deviation between two or three quasi-random arrangements was 0 to 1% in the monoclinic phase's mean static permittivity, 1 to 10% in the polar one's, 2 to 7% in the tetragonal one's and 3 to 32% in e33."], "phases": {"polar orthorhombic (Pca2₁)": {"mean_static_permittivity": {"r²SCAN+rVV10": 24.1, "r²SCAN": 24.8, "PBEsol": 25.4, "LDA": 24.0}, "static_permittivity_normal_to_the_film": {"r²SCAN+rVV10": 27.1, "r²SCAN": 27.7, "PBEsol": 27.8, "LDA": 26.6}, "static_permittivity_11_22_33": {"r²SCAN+rVV10": [20.4, 24.8, 27.1], "r²SCAN": [20.9, 25.7, 27.7], "PBEsol": [21.6, 26.7, 27.8], "LDA": [20.3, 25.0, 26.6]}, "mean_optical_permittivity": {"r²SCAN+rVV10": 4.98, "r²SCAN": 4.96, "PBEsol": 5.43, "LDA": 5.41}, "e33_C_per_m2": {"r²SCAN+rVV10": -1.12, "r²SCAN": -0.94, "PBEsol": -1.04, "LDA": -1.3}, "e31_C_per_m2": {"r²SCAN+rVV10": -0.97, "r²SCAN": -1.2, "PBEsol": -0.88, "LDA": -0.53}, "e32_C_per_m2": {"r²SCAN+rVV10": -1.83, "r²SCAN": -1.79, "PBEsol": -1.72, "LDA": -1.7}, "e15_C_per_m2": {"r²SCAN+rVV10": -0.12, "r²SCAN": -0.17, "PBEsol": -0.12, "LDA": -0.05}, "e24_C_per_m2": {"r²SCAN+rVV10": 0.78, "r²SCAN": 0.78, "PBEsol": 0.83, "LDA": 0.86}, "d33f_pm_per_V": {"r²SCAN+rVV10": -2.87, "r²SCAN": -2.38, "PBEsol": -2.76, "LDA": -3.3}, "C11_C22_C33_GPa": {"r²SCAN+rVV10": [395, 382, 390], "r²SCAN": [379, 382, 392], "PBEsol": [382, 370, 378], "LDA": [409, 388, 393]}, "C23_C13_C12_GPa": {"r²SCAN+rVV10": [135, 122, 168], "r²SCAN": [135, 115, 157], "PBEsol": [134, 123, 165], "LDA": [142, 138, 184]}, "C44_C55_C66_GPa": {"r²SCAN+rVV10": [83, 87, 124], "r²SCAN": [82, 81, 120], "PBEsol": [77, 81, 118], "LDA": [81, 88, 126]}, "gap_eV": {"r²SCAN+rVV10": 4.02, "r²SCAN": 4.08, "PBEsol": 3.6, "LDA": 3.57, "HSE06": 5.16}, "lattice_constants_A": {"r²SCAN+rVV10": [5.209, 5.008, 5.126], "r²SCAN": [5.224, 5.019, 5.139], "PBEsol": [5.195, 4.998, 5.115], "LDA": [5.151, 4.964, 5.077]}, "what_explains_them_in_r²SCAN+rVV10": {"angles_deg": [89.9, 90.1, 90.0], "volume_per_cation_site_A3": 33.43, "density_g_per_cm3": 5.992, "by_element": {"Mg": {"coordination": 5.6, "bond_A": 2.105, "bader_charge_e": 1.77, "mean_born_charge_e": 2.28, "shift_against_O_pm_per_MV_per_cm": 1.22, "shift_against_O_pm_per_percent_of_strain": -1.6}, "Zr": {"coordination": 6.7, "bond_A": 2.135, "bader_charge_e": 2.69, "mean_born_charge_e": 5.34, "shift_against_O_pm_per_MV_per_cm": 0.92, "shift_against_O_pm_per_percent_of_strain": -0.92}, "O": {"coordination": 3.4, "bond_A": 2.134, "bader_charge_e": -1.35, "mean_born_charge_e": -2.67}}, "mean_stress_in_the_plane_GPa": -4.5, "anions'_mean_polar_shift_A": 0.282, "vacancies'_and_guest_anions'_sites": [{"what": "anion vacancy", "bonded_sites": ["Mg", "Zr", "Zr"], "nearest_dopant_A": 2.0}], "effective_polar_frequency_per_cm": 312, "ions'_part_of_the_permittivity_33": {"linear": 22.2, "between fields of ±1 MV/cm": 22.2}, "with_the_ions_clamped": {"e33_C_per_m2": 0.64, "C33_GPa": 426}, "ions'_part_of_e33_C_per_m2": {"linear": -1.76, "between strains of ±0.5%": -1.76}}}, "tetragonal (P4₂/nmc)": {"orientation": "It has its fourfold axis in the film's plane.", "mean_static_permittivity": {"r²SCAN+rVV10": 43.2, "r²SCAN": 49.4, "PBEsol": 47.0, "LDA": 38.4}, "static_permittivity_normal_to_the_film": {"r²SCAN+rVV10": 57.9, "r²SCAN": 68.0, "PBEsol": 63.2, "LDA": 48.9}, "static_permittivity's_principal_values": {"r²SCAN+rVV10": [18.9, 51.5, 59.1], "r²SCAN": [18.8, 59.6, 69.7], "PBEsol": [20.3, 56.0, 64.7], "LDA": [20.6, 45.0, 49.6]}, "mean_optical_permittivity": {"r²SCAN+rVV10": 5.03, "r²SCAN": 5.0, "PBEsol": 5.49, "LDA": 5.49}, "gap_eV": {"r²SCAN+rVV10": 4.5, "r²SCAN": 4.53, "PBEsol": 3.96, "LDA": 3.93, "HSE06": 5.63}, "lattice_constants_A": {"r²SCAN+rVV10": [5.209, 5.008, 5.096], "r²SCAN": [5.224, 5.019, 5.109], "PBEsol": [5.195, 4.998, 5.082], "LDA": [5.151, 4.964, 5.039]}, "share_of_Hf_and_Zr_with_eight_bonds_of_those_that_vacancies_allow": {"r²SCAN+rVV10": 1.0, "r²SCAN": 1.0, "PBEsol": 1.0, "LDA": 1.0}, "what_explains_them_in_r²SCAN+rVV10": {"angles_deg": [89.8, 90.2, 90.0], "volume_per_cation_site_A3": 33.23, "density_g_per_cm3": 6.028, "by_element": {"Mg": {"coordination": 5.0, "bond_A": 2.093, "bader_charge_e": 1.77, "mean_born_charge_e": 2.32, "shift_against_O_pm_per_MV_per_cm": 3.25}, "Zr": {"coordination": 6.7, "bond_A": 2.149, "bader_charge_e": 2.69, "mean_born_charge_e": 5.41, "shift_against_O_pm_per_MV_per_cm": 2.05}, "O": {"coordination": 3.4, "bond_A": 2.148, "bader_charge_e": -1.35, "mean_born_charge_e": -2.7}}, "mean_stress_in_the_plane_GPa": -2.6, "anions'_mean_tetragonal_shift_along_a_b_c_A": [0.25, 0.01, 0.01], "vacancies'_and_guest_anions'_sites": [{"what": "anion vacancy", "bonded_sites": ["Mg", "Zr", "Zr", "Zr"], "nearest_dopant_A": 2.1}], "effective_polar_frequency_per_cm": 222, "ions'_part_of_the_permittivity_33": {"linear": 52.7, "between fields of ±1 MV/cm": 52.6}}}, "monoclinic (P2₁/c)": {"orientation": "It has its long axis (when stress-free) along the film's normal and its twofold axis in the film's plane.", "mean_static_permittivity": {"r²SCAN+rVV10": 18.7, "r²SCAN": 19.1, "PBEsol": 19.5, "LDA": 18.5}, "static_permittivity_normal_to_the_film": {"r²SCAN+rVV10": 16.0, "r²SCAN": 16.4, "PBEsol": 16.6, "LDA": 15.7}, "static_permittivity's_principal_values": {"r²SCAN+rVV10": [15.8, 20.0, 20.4], "r²SCAN": [16.1, 20.4, 20.8], "PBEsol": [16.4, 20.8, 21.4], "LDA": [15.6, 19.5, 20.3]}, "mean_optical_permittivity": {"r²SCAN+rVV10": 4.83, "r²SCAN": 4.8, "PBEsol": 5.24, "LDA": 5.23}, "gap_eV": {"r²SCAN+rVV10": 4.09, "r²SCAN": 4.13, "PBEsol": 3.66, "LDA": 3.62, "HSE06": 5.21}, "lattice_constants_A": {"r²SCAN+rVV10": [5.209, 5.008, 5.33], "r²SCAN": [5.224, 5.019, 5.359], "PBEsol": [5.195, 4.998, 5.332], "LDA": [5.151, 4.964, 5.287]}, "what_explains_them_in_r²SCAN+rVV10": {"angles_deg": [98.3, 90.0, 90.0], "volume_per_cation_site_A3": 34.4, "density_g_per_cm3": 5.823, "by_element": {"Mg": {"coordination": 5.7, "bond_A": 2.101, "bader_charge_e": 1.77, "mean_born_charge_e": 2.28, "shift_against_O_pm_per_MV_per_cm": 0.56}, "Zr": {"coordination": 6.6, "bond_A": 2.128, "bader_charge_e": 2.68, "mean_born_charge_e": 5.27, "shift_against_O_pm_per_MV_per_cm": 0.45}, "O": {"coordination": 3.4, "bond_A": 2.128, "bader_charge_e": -1.34, "mean_born_charge_e": -2.63}}, "mean_stress_in_the_plane_GPa": -5.0, "vacancies'_and_guest_anions'_sites": [{"what": "anion vacancy", "bonded_sites": ["Mg", "Zr", "Zr"], "nearest_dopant_A": 2.0}], "effective_polar_frequency_per_cm": 360, "ions'_part_of_the_permittivity_33": {"linear": 11.4, "between fields of ±1 MV/cm": 11.4}}}}, "changes": {"from": "ZrO2 with Mg on 3.12% of the cation sites and compensating vacancies on 1.56% of the O sites, as a (001) film at 0% biaxial strain", "the polar phase's static permittivity normal to the film": {"r²SCAN+rVV10": -0.3, "r²SCAN": -0.5, "PBEsol": -0.4, "LDA": 0.1, "methods_agree_on_the_sign": "too close to tell"}, "the polar phase's e33, in C/m²": {"r²SCAN+rVV10": 0.35, "r²SCAN": 0.37, "PBEsol": 0.34, "LDA": 0.31, "methods_agree_on_the_sign": "yes"}, "the polar phase's d33 with its plane clamped, in pm/V": {"r²SCAN+rVV10": 1.06, "r²SCAN": 1.12, "PBEsol": 1.07, "LDA": 0.99, "methods_agree_on_the_sign": "yes"}, "the tetragonal phase's static permittivity normal to the film, with its fourfold axis in the film's plane": {"r²SCAN+rVV10": -11.1, "r²SCAN": -15.0, "PBEsol": -14.6, "LDA": -8.3, "methods_agree_on_the_sign": "yes"}, "the monoclinic phase's static permittivity normal to the film, with its long axis (when stress-free) along the film's normal and its twofold axis in the film's plane": {"r²SCAN+rVV10": -0.3, "r²SCAN": -0.3, "PBEsol": -0.3, "LDA": -0.2, "methods_agree_on_the_sign": "too close to tell"}}, "r²SCAN+rVV10_structure_of_the_polar_phase": {"cell_A": [[10.417, 0.0, 0.0], [0.0, 10.016, 0.0], [-0.023, 0.018, 10.253]], "fractional_positions": {"Mg": "0.9722 0.9702 0.9874", "Zr": "0.9834 0.9911 0.5034; 0.0145 0.7609 0.7534; 0.0141 0.7618 0.2498; 0.9855 0.4877 0.9987; 0.9832 0.4950 0.5035; 0.0143 0.2561 0.7490; 0.0093 0.2652 0.2653; 0.7680 0.9902 0.7518; 0.7716 0.9912 0.2458; 0.7353 0.7595 0.0018; 0.7337 0.7609 0.5005; 0.7660 0.4904 0.7520; 0.7651 0.4938 0.2486; 0.7390 0.2527 0.0025; 0.7332 0.2579 0.5006; 0.4829 0.9894 0.0011; 0.4832 0.9905 0.5006; 0.5161 0.7597 0.7501; 0.5156 0.7615 0.2520; 0.4900 0.4947 0.9982; 0.4840 0.4918 0.4981; 0.5183 0.2587 0.7488; 0.5171 0.2582 0.2500; 0.2622 0.9881 0.7544; 0.2616 0.9897 0.2518; 0.2299 0.7627 0.0022; 0.2332 0.7598 0.5008; 0.2648 0.4955 0.7469; 0.2650 0.4925 0.2443; 0.2516 0.2632 0.9881; 0.2361 0.2592 0.4992", "O": "0.8642 0.8490 0.8719; 0.8817 0.8536 0.6241; 0.8676 0.8573 0.3755; 0.8763 0.8451 0.1264; 0.9357 0.5858 0.8193; 0.8150 0.5905 0.5705; 0.9327 0.5906 0.3205; 0.8149 0.5842 0.0645; 0.8693 0.3507 0.8764; 0.8818 0.3552 0.6253; 0.8658 0.3576 0.3777; 0.8878 0.3546 0.1279; 0.9346 0.0873 0.8108; 0.8142 0.0888 0.5683; 0.9349 0.0913 0.3242; 0.8396 0.0958 0.0744; 0.6156 0.8955 0.8762; 0.6317 0.8958 0.6252; 0.6174 0.8967 0.3750; 0.6314 0.8980 0.1247; 0.6825 0.6590 0.8189; 0.5643 0.6623 0.5664; 0.6831 0.6614 0.3188; 0.5656 0.6622 0.0716; 0.6195 0.3938 0.8741; 0.6328 0.3957 0.6240; 0.6166 0.3955 0.3737; 0.6370 0.3924 0.1236; 0.6831 0.1583 0.8218; 0.5653 0.1606 0.5694; 0.6855 0.1611 0.3173; 0.5685 0.1571 0.0699; 0.3670 0.8545 0.8763; 0.3808 0.8557 0.6264; 0.3673 0.8545 0.3760; 0.3805 0.8554 0.1257; 0.4348 0.5905 0.8170; 0.3158 0.5899 0.5674; 0.4321 0.5888 0.3152; 0.3138 0.5852 0.0642; 0.3725 0.3595 0.8690; 0.3836 0.3549 0.6218; 0.3651 0.3558 0.3702; 0.3897 0.3565 0.1199; 0.4287 0.0945 0.8255; 0.3147 0.0902 0.5718; 0.4318 0.0905 0.3201; 0.3052 0.0904 0.0702; 0.1167 0.8927 0.8768; 0.1312 0.8961 0.6265; 0.1167 0.8951 0.3775; 0.1292 0.8962 0.1272; 0.1834 0.6608 0.8203; 0.0666 0.6617 0.5713; 0.1849 0.6602 0.3192; 0.0697 0.6505 0.0764; 0.1212 0.3947 0.8740; 0.1336 0.3951 0.6233; 0.1161 0.3996 0.3742; 0.1322 0.3604 0.1206; 0.1800 0.1582 0.8267; 0.0657 0.1635 0.5658; 0.1792 0.1606 0.3159"}}, "run_times": ["one phase's search with PET-MAD, and its r²SCAN+rVV10 relaxations in our DFT code, 3 runs (95 atoms): 528 to 604 s each on 4 vCPUs (AMD EPYC).", "one phase's search with PET-MAD, and its r²SCAN+rVV10 relaxations in our DFT code, 3 runs (95 atoms): 597 to 859 s each on 8 vCPUs (AMD EPYC).", "one phase's r²SCAN+rVV10 relaxations in our DFT code as a clamped film, with starts and steps from PET-MAD, 3 runs (95 atoms): 88 to 425 s each on 8 vCPUs (AMD EPYC, Intel Xeon).", "r²SCAN+rVV10 relaxations and responses to fields and strains, for 3 phases, in our DFT code (95 atoms): 4,630 s on 16 vCPUs (AMD EPYC 9755).", "the phases relaxed again in r²SCAN, in our DFT code, with steps from PET-MAD (95 atoms): 577 s on 8 vCPUs (Intel Xeon).", "r²SCAN relaxations and responses to fields and strains, for 3 phases, in our DFT code (95 atoms): 997 s on 16 vCPUs (AMD EPYC).", "the phases relaxed again in PBEsol, in our DFT code, with steps from PET-MAD (95 atoms): 169 s on 8 vCPUs (Intel Xeon).", "PBEsol relaxations and responses to fields and strains, for 3 phases, in our DFT code (95 atoms): 2,339 s on 16 vCPUs (AMD EPYC 9755).", "the phases relaxed again in LDA, in our DFT code, with steps from PET-MAD (95 atoms): 381 s on 8 vCPUs (Intel Xeon).", "LDA relaxations and responses to fields and strains, for 3 phases, in our DFT code (95 atoms): 1,484 s on 16 vCPUs (Intel Xeon).", "HSE06 single points in our DFT code, with a search for lower electronic states (95 atoms): 586 s on 16 vCPUs (AMD EPYC)."]}